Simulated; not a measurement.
{"fragment": "cyclo[CH2CH2CHCHCH]", "formula": "C5H7", "face": "θ-CuAl₂(101)", "about": "Part of a network of reactions for the thermal atomic layer deposition of CuAl2 on itself. The slab was cut from the crystal at rev-vdW-DF2's lattice (a = 6.044, c = 4.870 Å), and is 6.3 Å thick, with its lowest 42% of atoms held and Al and Cu outermost. In rev-vdW-DF2 its surface energy is 20% above that of the lowest face that was tried, (001), at chemical potentials midway between those of the film's equilibria with its two neighbouring solids. In rev-vdW-DF2's tests of this slab with Cl, CO and an adatom, a finer k-mesh than the energies' moved an energy of adsorption by up to 0.03 eV (2.5%), a wider cell (where the site was the same) by 0.01 eV (1.1%), and more held layers by 0.11 eV (10.4%), where the percentages are of those energies' mean size. By rev-vdW-DF2's static energies this ending would take up more Al even at the film's Al-poor limit, so a lone fragment here binds to a face that would probably be partly covered. The film is taken to be this form of the crystal, though it may grow in another, or be amorphous.", "method": "Plane-wave PAW DFT. rev-vdW-DF2 made the structures and vibrations, from starts that learned potentials proposed, and r²SCAN+rVV10, optB88-vdW and RPBE are single points on those structures. optB88-vdW is close kin to rev-vdW-DF2, so their agreement shows little, and RPBE has no dispersion, so it binds large fragments too weakly. A star marks what is adsorbed. Each fragment is alone in its cell on a clean face, where a film that grows is crowded and rough. Energies are electronic, with no zero-point energy unless they say so. The slab is Al48Cu24, with its lowest 30 atoms held, in a cell of 1.41 nm² by 22.5 Å, with a dipole correction. Its k-mesh is 2×2 shifted for structures and 3×3 shifted for energies, which are extrapolated from a Gaussian smearing of 0.2 eV. Each energy had a search for lower electronic states. rev-vdW-DF2's also tested for a magnet, and the other methods have spin only where it found one. Free molecules and solids were relaxed in rev-vdW-DF2 too, in cells and meshes of their own, and each method has one cutoff for them and the slab. Atoms count as bonded within 1.22 times the sum of their covalent radii plus 0.1 Å, and hollows of different stacking aren't told apart. Wavenumbers are with the slab held still, so by the reduced mass the stretch of a bond to one of its atoms is too low, by up to about half where that atom is much the lighter.", "search": "The learned potential PET-MAD relaxed 112 starts, which were made by docking it at random sites. It then tried 96 changes to the lowest. Another learned potential relaxed 144 more starts. DFT relaxed 5 of the proposed structures.", "known_errors": ["Against 9 binding energies of H, O and small molecules on Ru, Rh and Ir, derived from measurements, the mean absolute error was 0.33 eV (29% of the mean size) in rev-vdW-DF2, 0.49 (43%) in r²SCAN+rVV10, 0.33 (29%) in optB88-vdW and 0.29 (25%) in RPBE. In rev-vdW-DF2, all of them were too strong. RPBE's error is mostly that of NH₃ and two alkanes, which it binds too weakly or not at all. In rev-vdW-DF2, 7 differences between them of over 0.2 eV (0.61 on average) were 25% off, and 100% had the right sign. So rev-vdW-DF2 missed our pass mark (0.2 eV and 25%, with differences under 50% off and 85% right in sign). Trends between faces are barely tested. No measured case had a halogen, a precursor or a large ligand, or was on Mo or a compound.", "A random 75 early fragments were searched again, about three times as hard and from another seed. In rev-vdW-DF2 that found a state over 0.1 eV lower (3% of a mean formation energy) in 6 of them, by at most 0.8 eV. The larger ones among them had had about 50 to 65 starts on PET-MAD, where later ones have 112."], "formation_energy_eV": {"reaction": "5 CH4(g) → cyclo[CH2CH2CHCHCH]* + 6.5 H2(g)", "rev-vdW-DF2": 4.68, "r²SCAN+rVV10": 5.2, "optB88-vdW": 4.64, "RPBE": 6.15, "range": "1.51 eV, 29% of their mean size (0.56 eV without RPBE)", "signs": "agree"}, "in_rev-vdW-DF2": {"bonded": "C to 1 Cu (×2); C to 1 Al", "bonds_to_the_slab_Å": {"C1–Cu(s)": [2.37], "C3–Cu(s)": [2.38], "C11–Al(s)": [2.03]}, "own_bonds_Å": {"C1–C3": 1.37, "C3–C5": 1.51, "C5–C8": 1.55, "C1–C11": 1.49, "C8–C11": 1.55}, "bader_charge_e": -0.66, "bader_charges_e": {"C1": -0.11, "C3": -0.11, "C5": 0.03, "C8": 0.04, "C11": -0.57}, "work_function_eV": {"clean": 4.6, "with_it": 4.21}, "d_band_centre_of_the_bonded_atoms_when_clean_eV": -3.3, "largest_move_of_a_slab_atom_Å": 0.72, "poses_and_their_eV_above_it_on_the_structures_mesh": [["C to 1 Cu (×2); C to 1 Al", 0.0], ["C to 1 Al", 0.06]], "structure_Å": "C1 0.00 0.00 1.92; H2 1.09 0.02 1.92; C3 -0.77 -1.12 2.11; H4 -0.37 -2.12 2.30; C5 -2.20 -0.74 2.38; H6 -2.62 -1.30 3.23; H7 -2.86 -0.97 1.51; C8 -2.12 0.78 2.63; H9 -3.03 1.31 2.32; H10 -2.00 0.96 3.72; C11 -0.84 1.23 1.89; H12 -0.34 2.11 2.34; Cu(s) -0.16 -1.08 -0.19; Al(s) -1.24 1.69 -0.04"}, "run_times": ["a search for a fragment's poses with the learned potential PET-MAD (84 atoms): 735 s on 16 vCPUs (AMD EPYC).", "relaxations with a learned potential, and not DFT (84 atoms): 28 s on one shared H100.", "rev-vdW-DF2 relaxation of a slab, 6 runs (72 to 84 atoms): 53 to 392 s each on 16 vCPUs (AMD EPYC, Intel Xeon).", "rev-vdW-DF2 single point on a slab, with a search for lower electronic states, 4 runs (72 to 84 atoms): 18 to 468 s each on 16 vCPUs (AMD EPYC, Intel Xeon).", "r²SCAN+rVV10 single point on a slab, with a search for lower electronic states, 2 runs (72 to 84 atoms): 152 to 480 s each on 16 vCPUs (Intel Xeon).", "optB88-vdW single point on a slab, with a search for lower electronic states, 2 runs (72 to 84 atoms): 28 to 70 s each on 16 vCPUs (AMD EPYC, Intel Xeon).", "RPBE single point on a slab, with a search for lower electronic states, 2 runs (72 to 84 atoms): 21 to 194 s each on 16 vCPUs (AMD EPYC, Intel Xeon).", "rev-vdW-DF2 force constants of an adsorbate by finite differences in the DFT code, 2 runs (84 atoms): 726 to 1,121 s each on 16 vCPUs (Intel Xeon)."]}